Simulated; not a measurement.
{"formula": "BiCrS2", "space_group": "P2_1/m", "property": "Bader charges", "method": {"name": "r²SCAN+rVV10, with Bader's analysis of the density", "program": "our DFT code", "known_error": "In our tests on over 100 crystals, our DFT code's and VASP's mean charges of an element differed by 0.01 e in the median, and by about 0.3 e at most, in perchlorates, where our DFT code's match a calculation with all the electrons."}, "notes": ["A Bader charge is not an oxidation state: in a salt it's usually smaller, and in an alloy it also counts how the atoms share the space.", "Our own script averages the atoms' charges, and gives any maximum of the density on a bond between two like atoms of a non-metal or metalloid to those atoms.", "Electrons between the atoms, as in an electride, count as an atom's unless the density has a maximum there.", "The values leave out spin–orbit coupling.", "The remaining notes are on the crystal's structure and ground state.", "Without a U, r²SCAN+rVV10 can turn an insulating sulfide or selenide with moments into a metal, as r²SCAN did GaV₄S₈ in our tests, though most such metals had no gap in HSE06 either.", "r²SCAN+rVV10 can give a metal moments that are too large, or that the real one lacks, and can choose the wrong order."], "caution": "The crystal's structure or ground state is in some doubt; see the notes after the results.", "values": {"mean_charges_e": {"Bi": 0.49, "Cr": 1.41, "S": -0.95}, "mean_basin_volumes_Å3": {"Bi": 30.3, "Cr": 9.4, "S": 23.2}}, "structure": {"cell": {"a": 5.999, "b": 3.51, "c": 8.422, "beta": 104.04}, "sites": [["Bi", "2e", 0.25, 0.25, 0.0033], ["Cr", "2e", 0.7543, 0.25, 0.4992], ["S", "2e", 0.1402, 0.25, 0.6617], ["S", "2e", 0.3619, 0.25, 0.3452]], "relaxed_in": "r²SCAN+rVV10", "starting_structure": "a calculated one from the Alexandria database"}, "ground_state": {"method": "r²SCAN+rVV10", "program": "our DFT code", "energy_above_hull_meV_per_atom": 0, "magnetic_order": "antiferromagnetic"}, "notes_on_the_results": {"notes": ["The remaining notes are on the crystal's structure and ground state.", "The crystal's relaxation began in space group P3m1 with 4 atoms in the primitive cell, and didn't keep that symmetry.", "The pattern of the opposed spins is in doubt, since the order that was lowest in rougher runs seems to lack a change of structure by which the ground state gained."]}, "run_times": {"this_property": ["Our DFT code, r²SCAN+rVV10 single point with Bader charges (16 atoms, 1,000 k-points, spin-polarised): 3.6 min on 16 vCPUs (AMD EPYC)."]}}